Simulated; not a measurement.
{"title": "SiCl₄(g) → SiCl₃* + Cl*, at the two atoms of one dimer (bare Ge and bare Ge) on otherwise H-covered Ge(001)-2×1", "sort": "dissociative adsorption", "process": "epitaxy on Ge from the vapour, or its doping, pretreatment or contamination", "equation": "SiCl₄(g) → SiCl₃* + Cl*", "surface": "H-covered Ge(001)-2×1: rows of dimers, eight to a cell. Each dangling bond bears H, except at the reacting site. The site is the two atoms of one dimer (Ge and Ge), which are bare. What it costs to uncover a site isn't counted. In the equation, * marks a group on the surface.", "molecules": ["silicon tetrachloride"], "series": [{"series": "dissociative adsorption, as the reaction changes (crystal: Ge; face: (001)-2×1; cover of the other sites: H; at the two atoms of one dimer (bare Ge and bare Ge))", "what_changes": "the reaction", "here": "SiCl₄(g) → SiCl₃* + Cl*"}, {"series": "dissociative adsorption, as the crystal changes (reaction: SiCl₄(g) → SiCl₃* + Cl*; face: (001)-2×1; cover of the other sites: H; site: the two atoms of one dimer)", "what_changes": "the crystal", "here": "Ge, at the two atoms of one dimer (bare Ge and bare Ge)"}, {"series": "dissociative adsorption, as the face changes (reaction: SiCl₄(g) → SiCl₃* + Cl*; crystal: Ge; cover of the other sites: H)", "what_changes": "the face", "here": "(001)-2×1, at the two atoms of one dimer (bare Ge and bare Ge)"}, {"series": "dissociative adsorption, as the cover of the other sites changes (reaction: SiCl₄(g) → SiCl₃* + Cl*; crystal: Ge; face: (001)-2×1; at the two atoms of one dimer (bare Ge and bare Ge))", "what_changes": "the cover of the other sites", "here": "H"}, {"series": "dissociative adsorption, as the site's atoms change (reaction: SiCl₄(g) → SiCl₃* + Cl*; crystal: Ge; face: (001)-2×1; cover of the other sites: H; site: the two atoms of one dimer)", "what_changes": "the site's atoms", "here": "at the two atoms of one dimer (bare Ge and bare Ge)"}], "method": {"slab": "The slab has 7 atomic layers, and was built at the bulk's r²SCAN+rVV10 lattice constants. Its lowest two layers are held, as is the underside's ending of H. The top's reconstruction and cover were chosen, and weren't tested against others. For this record DFT relaxed all but the 64 held atoms of the slab's 158 (Ge₁₁₂H₄₆), in a periodic cell of 16.00 by 16.00 Å at 90° (2.56 nm²) that is 27.5 Å high.", "dft": "Plane-wave PAW DFT in our DFT code, with a cutoff of 510 eV (around which the plane waves fade out), the single k-point (0.25, 0.25), Gaussian smearing of 0.02 eV and a dipole correction. Each gas is one molecule in a box, at the same cutoff. Structures were converged on r²SCAN+rVV10's own forces, to 0.03 eV/Å unless a doubt says otherwise, by our optimiser, in which a learned potential only chooses the next point. Each energy is then a single point with a search for lower electronic states, magnetic ones included. The values in HSE06-D3(BJ), rev-vdW-DF2 and RPBE are such single points on r²SCAN+rVV10's structures, and not those methods' own minima or saddles. RPBE has no dispersion term, so can put a state that dispersion binds, as it does a large adsorbed molecule, far too high.", "search": "Paths were searched with the potential PET-MAD (PET-MAD-S 1.6, learned from r²SCAN without spin), with D3(BJ) added. From 2 choices of reacting atoms it relaxed 99 poses with the bonds half made, tried to climb from 7 of them to saddles, and drove the bonds from 10 other starts, and found 10 paths, repeats included. 2 of the lowest paths were then tried in DFT. The record gives one that runs downhill from the gas if there is one, and otherwise the lowest, preferring those without side reactions. Each saddle has a negative curvature in DFT, and was followed down on both sides. A lower path, or another reaction altogether, may exist. Any barrier between the gas and the path's start wasn't searched for in DFT.", "clusters": "A value “on a cluster” is the slab's in HSE06-D3(BJ), plus the named method's less HSE06-D3(BJ)'s on H12Cl4Ge9Si, which is cut from each structure around the reacting atoms, with H on its 12 cut bonds. A gas is its own cluster. Those runs are our DFT code's, all-electron and scalar-relativistic, with the functionals in x2c-TZVPPall with added diffuse functions, and with no counterpoise correction. Whatever the cluster leaves out, such as most of a molecule's binding by dispersion, stays the hybrid's. As a test of the cut, the change from r²SCAN+rVV10 to HSE06-D3(BJ) in the barrier differs by 0.02 eV between cluster and slab, or 3% of that value.", "zero_point_terms": "They are harmonic, from the vibrations of 11 atoms at and around the reacting bonds, with all the others held. Each is for r²SCAN+rVV10's own states, and needn't suit a method whose value is between others.", "warnings": "The optimiser's points go through the program's interface for dynamics, which can warn of a trajectory's energy whenever the search jumps to an unrelated structure. A real change of electronic state at a given structure shows against its single point, and is then listed as a doubt."}, "known_errors": ["This sort of step missed our check against measurements. Against 3 measured activation energies of hydrides' and HCl's sticking on Si(001) and Ge(001), with zero-point terms added and the lowest of our mechanisms for each, r²SCAN+rVV10 was off by 0.33 eV on average (98% of their mean size), and too low in each. On the same structures the error was 0.26 eV (77%) in HSE06-D3(BJ), 0.21 eV (62%) in rev-vdW-DF2, 0.19 eV (57%) in RPBE. An apparent activation energy of sticking is only a rough measure of the saddle's energy from the gas.", "In 94 random steps of this kind, a second search with two to four times the tries found a path more than 0.1 eV lower, or one with no barrier, in 6, where barriers averaged 1.0 eV. Six slower ones hadn't ended, and neither search can find a mechanism that wasn't among its routes.", "On our structures, mostly of non-metals, VASP's single points repeated 133 of r²SCAN+rVV10's barriers to 0.008 eV on average (1% of their mean size), and 159 reaction energies to 0.012 eV (1%). A finer k-mesh moved such values by under 0.01 eV on average (under 1%), and by 0.17 eV at most.", "Energies are electronic ones, extrapolated to no smearing, with no zero-point, thermal or entropy terms and no spin–orbit coupling. They hold for this slab and coverage, and the slab's size wasn't varied for this case."], "reacting_bonds": {"site_and_mechanism": "SiCl₃ goes to a surface Ge atom and Cl to the other", "bonds_to_form": ["Si159–Ge12", "Cl160–Ge11"], "bonds_to_break": ["Si159–Cl160"]}, "outcome": "One saddle was found on the path.", "values": [{"quantity": "barrier", "definition": "The energy of the saddle less that of the adsorbed complex. The path itself starts 0.10 eV above the latter, and no barrier between those two was calculated.", "eV": {"r²SCAN+rVV10": 0.5, "HSE06-D3(BJ)": 0.5, "rev-vdW-DF2": 0.51, "RPBE": 0.57, "ωB97M-V on a cluster": 0.61}, "agreement": "The slab's 3 methods with dispersion span 0.01 eV, or 2% of r²SCAN+rVV10's value.", "zero_point_term_to_add_eV": {"r²SCAN+rVV10": -0.01}}, {"quantity": "saddle's energy from the gas", "definition": "The energy of the saddle less that of the reactants apart. It's negative where the saddle lies below the gas's level.", "eV": {"r²SCAN+rVV10": 0.07, "HSE06-D3(BJ)": -0.11, "rev-vdW-DF2": 0.11, "RPBE": 0.86, "ωB97M-V on a cluster": 0.02}, "agreement": "The slab's 3 methods with dispersion disagree on the sign, and span 0.22 eV. RPBE, without dispersion, has the same sign as r²SCAN+rVV10.", "zero_point_term_to_add_eV": {"r²SCAN+rVV10": 0.0}}, {"quantity": "reverse barrier", "definition": "The energy of the saddle less that of the path's end. In RPBE, another of the path's saddles or minima gives a larger value, which is the one given.", "eV": {"r²SCAN+rVV10": 1.86, "HSE06-D3(BJ)": 1.93, "rev-vdW-DF2": 1.6, "RPBE": 1.58, "ωB97M-V on a cluster": 1.96}, "agreement": "The slab's 3 methods with dispersion span 0.33 eV, or 18% of r²SCAN+rVV10's value.", "zero_point_term_to_add_eV": {"r²SCAN+rVV10": -0.02}}, {"quantity": "largest rise", "definition": "Each method's own largest rise from one state to a later one, between the reactants and the products, among the states that it calculated. In r²SCAN+rVV10 it's from the adsorbed complex to the saddle.", "eV": {"r²SCAN+rVV10": 0.5, "HSE06-D3(BJ)": 0.5, "rev-vdW-DF2": 0.51, "RPBE": 0.86, "ωB97M-V on a cluster": 0.61}, "agreement": "The slab's 3 methods with dispersion span 0.01 eV, or 2% of r²SCAN+rVV10's value.", "zero_point_term_to_add_eV": {"r²SCAN+rVV10": -0.01}}, {"quantity": "adsorption energy", "definition": "The energy of the adsorbed complex less that of the reactants apart. It's negative where the gas binds, before it reacts. Only places near the reacting sites were searched.", "eV": {"r²SCAN+rVV10": -0.43, "HSE06-D3(BJ)": -0.62, "rev-vdW-DF2": -0.4, "RPBE": 0.29, "ωB97M-V on a cluster": -0.59}, "agreement": "The slab's 3 methods with dispersion agree on the sign, and span 0.22 eV, or 51% of r²SCAN+rVV10's value. RPBE, without dispersion, has the opposite sign to r²SCAN+rVV10.", "zero_point_term_to_add_eV": {"r²SCAN+rVV10": 0.01}}, {"quantity": "reaction energy", "definition": "The energy of the path's end less that of the reactants apart. It's negative where the step releases energy. The product is the minimum in which this path ends, and may not be the lowest.", "eV": {"r²SCAN+rVV10": -1.79, "HSE06-D3(BJ)": -2.05, "rev-vdW-DF2": -1.49, "RPBE": -0.71, "ωB97M-V on a cluster": -1.94}, "agreement": "The slab's 3 methods with dispersion agree on the sign, and span 0.56 eV, or 31% of r²SCAN+rVV10's value. RPBE, without dispersion, has the same sign as r²SCAN+rVV10.", "zero_point_term_to_add_eV": {"r²SCAN+rVV10": 0.02}}], "rate_constants": {"about": "log₁₀ of rates in s⁻¹ over one saddle at one site, by harmonic transition-state theory. Each takes its method's energies, and r²SCAN+rVV10's quantum vibrations of the atoms that the zero-point terms cover, with those under 50 cm⁻¹ raised to that. The spread is that of the methods with dispersion. It isn't the whole error, since tunnelling, other paths, anharmonic motion and the other atoms' entropy are left out. None is given where a barrier is too low for the theory, or from a molecule that the method binds by under 3kT. They haven't been checked against measurements, and aren't rates of growth or etching.", "tables": [{"of": "From the gas over the saddle. It's for a free site and an ideal gas at 1 Torr, and holds while adsorbed molecules mostly desorb again. None is given where they would mostly fill the site.", "rates": [{"celsius": 300, "log10_per_second": {"r²SCAN+rVV10": 0.2, "HSE06-D3(BJ)": 1.8, "rev-vdW-DF2": -0.2, "RPBE": -6.7, "ωB97M-V on a cluster": 0.6}, "spread_in_decades": 2.0}, {"celsius": 400, "log10_per_second": {"r²SCAN+rVV10": 0.4, "HSE06-D3(BJ)": 1.8, "rev-vdW-DF2": 0.1, "RPBE": -5.5, "ωB97M-V on a cluster": 0.8}, "spread_in_decades": 1.7}, {"celsius": 500, "log10_per_second": {"r²SCAN+rVV10": 0.6, "HSE06-D3(BJ)": 1.8, "rev-vdW-DF2": 0.3, "RPBE": -4.5, "ωB97M-V on a cluster": 0.9}, "spread_in_decades": 1.5}]}, {"of": "From the adsorbed complex over the saddle. The molecule can desorb instead, so this doesn't rank gases by how readily they react.", "rates": [{"celsius": 300, "log10_per_second": {"r²SCAN+rVV10": 7.6, "HSE06-D3(BJ)": 7.6, "rev-vdW-DF2": 7.5, "RPBE": null, "ωB97M-V on a cluster": 6.7}, "spread_in_decades": 0.9}, {"celsius": 400, "log10_per_second": {"r²SCAN+rVV10": 8.3, "HSE06-D3(BJ)": 8.3, "rev-vdW-DF2": 8.2, "RPBE": null, "ωB97M-V on a cluster": 7.5}, "spread_in_decades": 0.8}, {"celsius": 500, "log10_per_second": {"r²SCAN+rVV10": 8.8, "HSE06-D3(BJ)": 8.7, "rev-vdW-DF2": 8.7, "RPBE": null, "ωB97M-V on a cluster": 8.1}, "spread_in_decades": 0.7}]}, {"of": "Backwards from the path's end over the saddle.", "rates": [{"celsius": 300, "log10_per_second": {"r²SCAN+rVV10": -3.8, "HSE06-D3(BJ)": -4.4, "rev-vdW-DF2": -1.4, "RPBE": -1.2, "ωB97M-V on a cluster": -4.7}, "spread_in_decades": 3.3}, {"celsius": 400, "log10_per_second": {"r²SCAN+rVV10": -1.3, "HSE06-D3(BJ)": -1.9, "rev-vdW-DF2": 0.6, "RPBE": 0.9, "ωB97M-V on a cluster": -2.1}, "spread_in_decades": 2.7}, {"celsius": 500, "log10_per_second": {"r²SCAN+rVV10": 0.5, "HSE06-D3(BJ)": 0.0, "rev-vdW-DF2": 2.2, "RPBE": 2.4, "ωB97M-V on a cluster": -0.2}, "spread_in_decades": 2.4}]}]}, "notes": ["Where two minima follow each other on the path, the saddle between them wasn't located. They can differ in conformation or in bonding."], "states": {"about": "All of these are r²SCAN+rVV10's, unless a key names another method. An atom's number is its place in the cell, and a bonded neighbour is any atom within about 1.3 times the sum of the covalent radii, which at a saddle can be a mere contact. Energies count from the surface before the step, with any arriving gas far away. An imaginary wavenumber is from DFT's curvature along a direction that the optimiser's model gave, so its size is a lower limit. Bader's charges are left out where their basins were doubtful, and on a slab with covalent bonds between like atoms, where their signs can mislead. Löwdin's are on another scale, and are too positive by the electrons that their orbitals miss, as their mean shows. A slab's gap and edges are those of the whole thin slab at its k-points, surface states and underside included, so they aren't the material's own. Those points omit Γ, so they can overstate even the slab's gap, and serve only to compare states. Where a molecule has no bound empty level, its LUMO is a state of its box. The dipole is the whole cell's, and is positive where its positive end is on top.", "in_order": [{"state": "the surface before the step", "is": "a minimum", "bonded_neighbours_Å": {"Ge11": "Ge23 2.43, Ge27 2.44, Ge12 2.50", "Ge12": "Ge11 2.50, Ge28 2.52, Ge24 2.52"}, "loewdin_charges_e": {"Ge11": 0.21, "Ge12": -0.1, "mean of all atoms": 0.03}, "gap_eV": {"r²SCAN+rVV10": 1.12, "HSE06-D3(BJ)": 1.5}, "band_edges_from_the_vacuum_eV": {"r²SCAN+rVV10": {"highest_filled": -5.08, "lowest_empty": -3.97}, "HSE06-D3(BJ)": {"highest_filled": -5.24, "lowest_empty": -3.74}}, "dipole_e_Å": 0.15}, {"state": "the arriving gas", "is": "a molecule of SiCl₄", "lengths_Å": {"Si159–Cl160": 2.02}, "bonded_neighbours_Å": {"Si159": "Cl160 2.02, Cl161 2.02, Cl162 2.02, Cl163 2.02", "Cl160": "Si159 2.02"}, "loewdin_charges_e": {"Si159": 1.19, "Cl160": -0.2, "mean of all atoms": 0.08}, "homo_lumo_gap_eV": {"r²SCAN+rVV10": 7.08, "HSE06-D3(BJ)": 7.89}}, {"state": "the adsorbed complex", "is": "a minimum off the path, the lowest that was found with the gas whole, which may lie at another site", "energy_eV": -0.43, "lengths_Å": {"Si159–Cl160": 2.02, "Cl161–Ge11": 3.34, "Cl161–Ge23": 3.83}, "bonded_neighbours_Å": {"Ge11": "Ge23 2.44, Ge27 2.44, Ge12 2.51", "Ge23": "Ge11 2.44, Ge7 2.45, Ge39 2.47, Ge38 2.48", "Si159": "Cl162 2.02, Cl160 2.02, Cl163 2.02, Cl161 2.03", "Cl160": "Si159 2.02", "Cl161": "Si159 2.03"}, "loewdin_charges_e": {"Ge11": 0.21, "Ge23": -0.02, "Si159": 1.17, "Cl160": -0.18, "Cl161": -0.18, "mean of all atoms": 0.03}, "gap_eV": {"r²SCAN+rVV10": 1.2, "HSE06-D3(BJ)": 1.59}, "dipole_e_Å": 0.28}, {"state": "the path's start", "is": "a minimum", "energy_eV": -0.33, "lengths_Å": {"Si159–Ge12": 4.01, "Cl160–Ge11": 5.86, "Si159–Cl160": 2.02}}, {"state": "intermediate 1", "is": "a minimum", "energy_eV": -0.29, "lengths_Å": {"Si159–Ge12": 4.11, "Cl160–Ge11": 4.97, "Si159–Cl160": 2.02}}, {"state": "the saddle", "is": "a saddle", "energy_eV": 0.07, "lengths_Å": {"Si159–Ge12": 2.79, "Cl160–Ge11": 3.72, "Si159–Cl160": 2.08}, "angles_deg": {"Cl160–Si159–Ge12": 82, "Si159–Cl160–Ge11": 96}, "imaginary_wavenumber_per_cm": 50, "bonded_neighbours_Å": {"Ge11": "Ge23 2.42, Ge27 2.42, Ge12 2.51", "Ge12": "Ge28 2.49, Ge24 2.49, Ge11 2.51, Si159 2.79", "Si159": "Cl161 2.07, Cl162 2.08, Cl163 2.08, Cl160 2.08, Ge12 2.79", "Cl160": "Si159 2.08"}, "loewdin_charges_e": {"Ge11": 0.23, "Ge12": -0.07, "Si159": 1.06, "Cl160": -0.23, "mean of all atoms": 0.03}, "gap_eV": {"r²SCAN+rVV10": 1.02, "HSE06-D3(BJ)": 1.43}, "dipole_e_Å": -0.48}, {"state": "intermediate 2", "is": "a minimum", "energy_eV": -1.79, "lengths_Å": {"Si159–Ge12": 2.36, "Cl160–Ge11": 2.19, "Si159–Cl160": 3.93}, "bonded_neighbours_Å": {"Ge11": "Cl160 2.19, Ge23 2.44, Ge27 2.44, Ge12 2.51", "Ge12": "Si159 2.36, Ge28 2.46, Ge24 2.46, Ge11 2.51", "Si159": "Cl161 2.04, Cl163 2.05, Cl162 2.05, Ge12 2.36", "Cl160": "Ge11 2.19"}, "loewdin_charges_e": {"Ge11": 0.31, "Ge12": -0.07, "Si159": 0.94, "Cl160": -0.27, "mean of all atoms": 0.03}, "gap_eV": {"r²SCAN+rVV10": 1.78, "HSE06-D3(BJ)": 2.17}, "dipole_e_Å": -0.2}, {"state": "the path's end", "is": "a minimum", "energy_eV": -1.79, "lengths_Å": {"Si159–Ge12": 2.37, "Cl160–Ge11": 2.19, "Si159–Cl160": 4.27}, "bonded_neighbours_Å": {"Ge11": "Cl160 2.19, Ge23 2.45, Ge27 2.45, Ge12 2.52", "Ge12": "Si159 2.37, Ge28 2.45, Ge24 2.46, Ge11 2.52", "Si159": "Cl163 2.04, Cl161 2.05, Cl162 2.06, Ge12 2.37", "Cl160": "Ge11 2.19"}, "loewdin_charges_e": {"Ge11": 0.32, "Ge12": -0.08, "Si159": 0.94, "Cl160": -0.27, "mean of all atoms": 0.03}, "gap_eV": {"r²SCAN+rVV10": 1.77, "HSE06-D3(BJ)": 2.16}, "dipole_e_Å": -0.18}]}, "structures": {"about": "Positions in Å of the reacting groups and the atoms that hold them, with the vacuum along +z. The slab is periodic in its plane, so two bonded atoms may be printed a cell apart. The minima and saddles are r²SCAN+rVV10's.", "the path's start": "Ge11 9.06 8.00 14.93; Ge12 11.41 8.00 15.72; Ge23 8.09 5.95 14.06; Ge24 11.88 6.10 14.14; Ge27 8.08 10.05 14.06; Ge28 11.88 9.91 14.14; Si159 13.93 8.00 18.83; Cl160 12.20 7.99 19.87; Cl161 14.03 6.33 17.69; Cl162 14.03 9.67 17.69; Cl163 15.50 7.99 20.11", "the saddle": "Ge11 9.00 7.99 14.95; Ge12 11.42 8.01 15.59; Ge23 8.07 5.94 14.07; Ge24 11.92 6.06 14.14; Ge27 8.08 10.05 14.07; Ge28 11.90 9.95 14.11; Si159 11.87 8.52 18.30; Cl160 10.13 9.64 18.09; Cl161 11.68 6.46 18.48; Cl162 13.64 9.30 17.52; Cl163 12.24 8.96 20.30", "the path's end": "Ge11 8.72 7.99 15.25; Ge12 11.24 8.02 15.32; Ge23 8.11 5.96 14.04; Ge24 11.90 5.99 14.10; Ge27 8.10 10.04 14.06; Ge28 11.87 10.02 14.05; Si159 12.08 8.37 17.51; Cl160 7.84 7.93 17.26; Cl161 12.49 6.63 18.50; Cl162 13.84 9.43 17.35; Cl163 10.82 9.49 18.64"}, "run_times": ["relaxations with the learned potential PET-MAD and D3(BJ) (158 atoms): 27 s on 8 vCPUs (Intel Xeon).", "search for the step's paths with the learned potential PET-MAD and D3(BJ) (163 atoms): 1,359 s on 16 vCPUs (Intel Xeon).", "r²SCAN+rVV10 relaxation in our DFT code, with the learned potential PET-MAD choosing the steps, 4 runs (158 to 163 atoms): 108 to 350 s each on 16 vCPUs (AMD EPYC, Intel Xeon).", "r²SCAN+rVV10 single point in our DFT code, with a search for lower electronic states, 9 runs (158 to 163 atoms): 280 to 813 s each on 16 vCPUs (AMD EPYC, AMD EPYC 9755, Intel Xeon).", "r²SCAN+rVV10 relaxation of a molecule in our DFT code, with the learned potential PET-MAD choosing the steps (5 atoms): 13 s on 8 vCPUs (AMD EPYC).", "r²SCAN+rVV10 single point of a molecule in our DFT code, with a search for lower electronic states (5 atoms): 20 s on 8 vCPUs (AMD EPYC).", "r²SCAN+rVV10 search for saddles and their ends in our DFT code, with the learned potential PET-MAD choosing the steps (163 atoms): 4,431 s on 16 vCPUs (AMD EPYC).", "rev-vdW-DF2 single point of a molecule in our DFT code, with a search for lower electronic states (5 atoms): 12 s on 8 vCPUs (AMD EPYC).", "RPBE single point of a molecule in our DFT code, with a search for lower electronic states (5 atoms): 16 s on 8 vCPUs (Intel Xeon).", "HSE06-D3(BJ) single point of a molecule in our DFT code, with a search for lower electronic states (5 atoms): 14 s on 8 vCPUs (AMD EPYC).", "rev-vdW-DF2 single point in our DFT code, with a search for lower electronic states (158 atoms): 143 s on 16 vCPUs (AMD EPYC).", "RPBE single point in our DFT code, with a search for lower electronic states (158 atoms): 138 s on 16 vCPUs (AMD EPYC).", "HSE06-D3(BJ) single point in our DFT code, with a search for lower electronic states (158 atoms): 40 s on one H200.", "rev-vdW-DF2 single points on 4 structures in our DFT code, with a search for lower electronic states (163 atoms): 824 s on 16 vCPUs (AMD EPYC).", "RPBE single points on 4 structures in our DFT code, with a search for lower electronic states (163 atoms): 675 s on 16 vCPUs (AMD EPYC).", "HSE06-D3(BJ) single points on 4 structures in our DFT code, with a search for lower electronic states (163 atoms): 170 s on one H100.", "r²SCAN+rVV10 force constants by finite differences in our DFT code, 5 runs (158 to 163 atoms): 803 to 7,279 s each on 16 vCPUs (AMD EPYC, Intel Xeon).", "r²SCAN+rVV10 force constants by finite differences in our DFT code (5 atoms): 76 s on 8 vCPUs (AMD EPYC).", "single points of a molecule or a capped cluster in HSE06-D3(BJ), ωB97M-V, r²SCAN+rVV10, in a triple-zeta basis, in our DFT code, 2 runs (5 to 21 atoms): 7 to 26 s each on 8 vCPUs (AMD EPYC).", "single points of a molecule or a capped cluster in HSE06-D3(BJ), ωB97M-V, r²SCAN+rVV10, in a triple-zeta basis, in our DFT code, 4 runs (26 atoms): 41 to 45 s each on 16 vCPUs (AMD EPYC)."]}